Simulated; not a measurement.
{"formula": "LaCuSbO", "space_group": "P4/nmm", "property": "orbital make-up of the electronic states", "method": {"name": "r²SCAN, with Löwdin's projections of the states", "program": "our DFT code", "known_error": "In our tests on 61 crystals, our DFT code and VASP agreed within 0.05 eV on a centre and 1 point on a share nine times in ten, but another choice of orbitals often changes a share by 10 to 60% of itself, and typically moves a centre by 0.1 eV, or by 0.3 for an early metal's d and 0.7 for a metal's p."}, "notes": ["Our DFT code projects the states on free atoms' orbitals, made orthogonal by Löwdin's method, and our own script averages over energy, so counts and shares are approximate.", "A shell's centre is the mean energy of the middle 80% of its filled states, over all its element's atoms, and its marks are the means around their 10% and 90% points. Its count includes its share of the bonds, so a formally empty shell has one too.", "What a shell has below the lowest energy that is counted, as in the 2s bands of N, O and F, is left out, so its count can be short.", "Energies are from the Fermi level, and states are counted down to −12 eV, or −17 for Sb 5s. A shell may have gaps between its marks, so its centre is a mean and needn't be a level. Weight in a distant band can pull a mark far out, and the centre too.", "Densities of states are of both spins, and are converged to about 5%, except beside narrow peaks and in dips. Those at the Fermi level are averaged over about 0.1 eV, so beside a steep edge they take in its tail.", "The rest of the states lies in shells that aren't named, such as most elements' outer s, or in no orbital, as between the atoms. Most metals' empty p shells aren't projected on, so their neighbours' counts and shares take in part of that weight.", "The d shell of La is wide enough to take in part of the neighbours' states, so its weight in the filled states and at the Fermi level can be too high.", "The f shell of La is empty in the free atom, so its count is mixed in from other states, and its weight in the filled states and at the Fermi level depends much on the projection.", "These states are calculated without spin–orbit coupling, which would split Sb 5p."], "values": {"filled_shells": {"La 5d": {"electrons_per_atom": 1.4, "centre_eV": -3.95, "lower_mark_eV": -6.0, "upper_mark_eV": -1.2}, "La 4f": {"electrons_per_atom": 0.2, "centre_eV": -3.02, "lower_mark_eV": -4.4, "upper_mark_eV": -0.5}, "Cu 3d": {"electrons_per_atom": 9.7, "centre_eV": -2.82, "lower_mark_eV": -3.7, "upper_mark_eV": -1.7}, "Sb 5s": {"electrons_per_atom": 1.7, "centre_eV": -9.26, "lower_mark_eV": -10.2, "upper_mark_eV": -5.3}, "Sb 5p": {"electrons_per_atom": 3.9, "centre_eV": -2.4, "lower_mark_eV": -4.6, "upper_mark_eV": -0.4}, "O 2p": {"electrons_per_atom": 4.7, "centre_eV": -3.91, "lower_mark_eV": -4.6, "upper_mark_eV": -3.0}}, "states_at_the_fermi_level_per_eV_per_atom": 0.34, "mean_states_per_eV_per_atom_in_ranges_from_the_fermi_level": {"−1.5 to 0 eV": 0.47, "−0.3 to 0 eV": 0.48, "0 to 0.3 eV": 0.24, "0 to 1.5 eV": 0.17}, "shares_at_the_fermi_level_percent": {"Sb 5p": 59, "Cu 3d": 20, "La 5d": 7, "O 2p": 3, "La 4f": 3, "Sb 5s": 2, "the rest": 6}, "states_at_the_fermi_level_per_eV_per_atom_of_its_element": {"La 5d": 0.1, "La 4f": 0.038, "Cu 3d": 0.27, "Sb 5s": 0.024, "Sb 5p": 0.8, "O 2p": 0.044}}, "structure": {"origin_choice": 2, "cell": {"a": 4.084, "c": 9.853}, "sites": [["La", "2c", 0.25, 0.25, 0.3765], ["Cu", "2a", 0.75, 0.25, 0], ["Sb", "2c", 0.25, 0.25, 0.835], ["O", "2b", 0.75, 0.25, 0.5]], "relaxed_in": "r²SCAN", "starting_structure": "a calculated one, made by putting other elements into a structure from the Materials Project or the Crystallography Open Database and relaxing it with the learned potential PET-OMat"}, "ground_state": {"method": "r²SCAN", "program": "our DFT code", "energy_above_hull_meV_per_atom": 17, "magnetic_order": "none"}, "notes_on_the_results": {"notes": ["Within 1.5 eV of the Fermi level the density of states, per eV and atom and averaged over about 0.1 eV, is highest (0.69) at −0.65 eV. It stays above half of that from −1.48 to −0.03 eV. Within 1.5 eV of the Fermi level it is lowest (0.007) at the upper end of that range."]}, "run_times": {"this_property": ["Our DFT code, r²SCAN single point with density of states (8 atoms, 324 k-points, 1,792-point k-mesh for the density of states): 14 s on 16 vCPUs (AMD EPYC)."]}}